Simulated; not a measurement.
{"title": "HF turning OH into H₂O, with NH₃ as the proton's relay, on GaN(10-10), with one OH on each top Ga and one H on each top N", "sort": "an anion's removal by an acid", "process": "chemical etching, by neutral molecules or atoms in a vacuum, with no ions, light or solvent", "equation": "*Ga + *OH + HF(g) + NH₃(g) → *Ga–F + H₂O(g) + NH₃(g)", "notation": "A star marks an atom that is bound to the rest of the solid, a dot a dangling bond, and (g) one molecule or atom in the gas.", "surface": "GaN(10-10), with one OH on each top Ga and one H on each top N.", "molecules": ["HF, hydrogen fluoride", "NH₃, ammonia"], "series": [{"series": "A molecule parts over two of the surface's atoms (the etchant: HF; the surface: GaN(10-10), with one OH on each top Ga and one H on each top N; the atoms to which its halves are drawn: Ga and OH)", "what_changes": "the proton's relay", "here": "NH₃"}, {"series": "A molecule parts over two of the surface's atoms (the etchant: HF; the proton's relay: NH₃; the atoms to which its halves are drawn: a cation and OH)", "what_changes": "the surface and its site", "here": "GaN(10-10), with one OH on each top Ga and one H on each top N; Ga and OH"}], "method": {"slab": "The slab was cut from the bulk crystal, with 4 bilayers and the same ending on its back. That and the lowest 2 bilayers are held. The best arrangements from annealing with the learned potential PET-MAD-S were at most 0.01 eV lower in DFT. For this record DFT relaxed all but the 66 held atoms of the slab's 132 (Ga₄₈N₄₈H₂₄O₁₂), in a periodic cell of 10.85 by 10.35 Å at 118° (0.99 nm²) that is 30 Å high. The cell's sides and the held atoms' places were set beforehand, with our DFT code, another plane-wave PAW code.", "dft": "Plane-wave PAW DFT in VASP 6.6.1, with a cutoff of 500 eV, the Γ point alone, Gaussian smearing of 0.01 eV and a dipole correction. Each gas is one molecule in a box, at the same cutoff. The PAW datasets are VASP's F_GW_new, Ga_d, H_GW, N_GW_new and O_GW_new, whose projectors are applied in real space on slabs. Structures were converged on r²SCAN+rVV10's own forces, to 0.03 eV/Å unless a doubt says otherwise, by our optimiser, in which a learned potential only chooses the next point. Each energy is then a single point from a fresh start, with its total moment held at a whole number. Where a closed shell on a slab had orbitals that polarise easily, or a narrow gap, a start with opposed moments was tried too, and a triplet if that won, if the gap was narrow or, in r²SCAN+rVV10, if one atom had filled and empty levels close together. A molecule with a small gap was tried at other total moments. Other methods began from r²SCAN+rVV10's moments, and on a slab kept an open shell's total. The lowest state is given, and that search can miss a lower one. The values in HSE06-D3(BJ), rev-vdW-DF2 and RPBE are such single points on r²SCAN+rVV10's structures, and not those methods' own minima or saddles. RPBE has no dispersion term, so can put a state that dispersion binds, as it does a large adsorbed molecule, far too high. Short launches in RPBE start each run, seed its spins, and print the charges of r²SCAN+rVV10's orbitals, which they then hold still. Their energies and forces, of which VASP can warn, aren't used. HSE06's exact exchange is on VASP's coarser grid (PRECFOCK = Fast), which by an estimate puts about 1% of such cases off by 0.02 to 0.05 eV, or over 10% of a small value.", "search": "Paths were searched with the potential PET-MAD (PET-MAD-S 1.6, learned from r²SCAN without spin), with D3(BJ) added. From 3 choices of reacting atoms it relaxed 169 poses with the bonds half made, tried to climb from 20 of them to saddles, and drove the bonds from 16 other starts, and found 32 paths, repeats included. The choices were of these sorts: over two bonded atoms; over two atoms that aren't bonded. 7 of the lowest paths were then tried in DFT. The record gives one that runs downhill from the gas if there is one, and otherwise the lowest, preferring those without side reactions. Each saddle has a negative curvature in DFT, and was followed down on both sides. A lower path, or another reaction altogether, may exist. Any barrier between the gas and the path's start wasn't searched for in DFT. Beside those counts, a second search from 30 new starts, with another learned potential, offered DFT two further paths. The lowest product was also sought by a second search, from new starts.", "zero_point_terms": "They are harmonic, from the vibrations of 19 atoms at and around the reacting bonds, with all the others held. DFT's are from central differences of 0.03 Å, which soften the turning of an X–H, so that a free H₂'s or HF's reads up to about 200i cm⁻¹. "}, "known_errors": ["This sort of step hasn't been checked against measurements. Where 17 saddles from the same search were set against experiments, mostly for small molecules on silicon and metals, r²SCAN+rVV10's energy from the gas was off by 0.38 eV on average (70% of their mean size), and too low in 16. These checks, and any counts of repeated searches, are from calculations in our DFT code, another code. The quickest 26 of 28 steps that were searched afresh in both codes had the same sort of outcome, though in one a search found only a part of the path. Their r²SCAN+rVV10 barriers and other energies differed by a mean 0.018 eV (under 2%), and by at most 0.05 eV but for two reaction energies (0.13 and 0.28 eV), whose searches probably found different products. The other 2 weren't compared.", "In a random 44 steps with a whole barrier, a harder search from another seed moved that by a mean 0.04 eV (3%), and lowered no highest saddle by over 0.05 eV, but in two it found only a barrier 0.3 or 0.5 eV (5 or 48%) higher. Of eight with a partial or stray path, it lowered one by 1.05 eV (75% of those barriers' mean). Of 11 with no barrier, it gave a saddle in one. ", "Energies are electronic ones, extrapolated to no smearing, with no zero-point, thermal or entropy terms and no spin–orbit coupling. They hold for this slab and coverage, and the slab's size wasn't varied for this case."], "doubts": ["Some of these results are doubtful; see the notes after them."], "reacting_bonds": {"mechanism_searched": "The molecule's F goes to Ga. Its H goes to OH, which leaves as H₂O. The proton goes by way of NH₃, which takes it and gives up one of its own.", "site_and_mechanism": "over two atoms that aren't bonded", "bonds_to_form": ["Ga85–F133", "N135–H134", "O101–H136"], "bonds_to_break": ["F133–H134", "N135–H136"], "bonds_free_to_break_or_stay": ["O101–Ga87"]}, "outcome": "One saddle was found on the path. The step's largest rise is from the path's start to the products apart.", "values": [{"quantity": "barrier, for a later part of the step", "definition": "The energy of the saddle less that of the path's start.", "eV": {"r²SCAN+rVV10": 0.26, "HSE06-D3(BJ)": 0.4, "rev-vdW-DF2": 0.37, "RPBE": 0.55}, "agreement": "The slab's 3 methods with dispersion span 0.14 eV, or 54% of r²SCAN+rVV10's value.", "zero_point_term_to_add_eV": {"r²SCAN+rVV10": -0.03}}, {"quantity": "saddle's energy from the gas, for a later part of the step", "definition": "The energy of the saddle less that of the reactants apart. It's negative where the saddle lies below the gas's level.", "eV": {"r²SCAN+rVV10": -1.3, "HSE06-D3(BJ)": -1.03, "rev-vdW-DF2": -1.11, "RPBE": -0.17}, "agreement": "The slab's 3 methods with dispersion agree on the sign, and span 0.27 eV, or 21% of r²SCAN+rVV10's value. RPBE, without dispersion, has the same sign as r²SCAN+rVV10.", "zero_point_term_to_add_eV": {"r²SCAN+rVV10": 0.2}}, {"quantity": "reverse barrier, for a part of the step", "definition": "The energy of the saddle less that of the path's end.", "eV": {"r²SCAN+rVV10": 0.21, "HSE06-D3(BJ)": 0.17, "rev-vdW-DF2": 0.15, "RPBE": 0.18}, "agreement": "The slab's 3 methods with dispersion span 0.06 eV, or 29% of r²SCAN+rVV10's value.", "zero_point_term_to_add_eV": {"r²SCAN+rVV10": -0.01}}, {"quantity": "largest rise", "definition": "Each method's own largest rise from one state to a later one, between the reactants and the products, among the states that it calculated. In r²SCAN+rVV10 it's from the path's start to the products apart.", "eV": {"r²SCAN+rVV10": 1.31, "HSE06-D3(BJ)": 1.23, "rev-vdW-DF2": 1.25, "RPBE": 0.55}, "agreement": "The slab's 3 methods with dispersion span 0.08 eV, or 6% of r²SCAN+rVV10's value.", "zero_point_term_to_add_eV": {"r²SCAN+rVV10": -0.23}}, {"quantity": "adsorption energy", "definition": "The energy of the adsorbed complex less that of the reactants apart. It's negative where the gas binds, before it reacts. Only places near the reacting sites were searched.", "eV": {"r²SCAN+rVV10": -1.46, "HSE06-D3(BJ)": -1.34, "rev-vdW-DF2": -1.32, "RPBE": -0.53}, "agreement": "The slab's 3 methods with dispersion agree on the sign, and span 0.14 eV, or 10% of r²SCAN+rVV10's value. RPBE, without dispersion, has the same sign as r²SCAN+rVV10.", "zero_point_term_to_add_eV": {"r²SCAN+rVV10": 0.17}}, {"quantity": "reaction energy", "definition": "The energy of the products apart less that of the reactants apart. It's negative where the step releases energy. The surface after was relaxed from this path's end, and may not be in its lowest form.", "eV": {"r²SCAN+rVV10": -0.25, "HSE06-D3(BJ)": -0.2, "rev-vdW-DF2": -0.23, "RPBE": -0.33}, "agreement": "The slab's 3 methods with dispersion agree on the sign, and span 0.05 eV, or 20% of r²SCAN+rVV10's value. RPBE, without dispersion, has the same sign as r²SCAN+rVV10.", "zero_point_term_to_add_eV": {"r²SCAN+rVV10": 0.0}}, {"quantity": "reaction energy before anything leaves", "definition": "The energy of the path's end less that of the reactants apart.", "eV": {"r²SCAN+rVV10": -1.5, "HSE06-D3(BJ)": -1.2, "rev-vdW-DF2": -1.25, "RPBE": -0.35}, "agreement": "The slab's 3 methods with dispersion agree on the sign, and span 0.30 eV, or 20% of r²SCAN+rVV10's value. RPBE, without dispersion, has the same sign as r²SCAN+rVV10.", "zero_point_term_to_add_eV": {"r²SCAN+rVV10": 0.21}}, {"quantity": "desorption energy of what leaves", "definition": "The energy of the products apart less that of the path's end. It includes the surface's relaxation afterwards, and no barrier to it was searched for.", "eV": {"r²SCAN+rVV10": 1.26, "HSE06-D3(BJ)": 1.0, "rev-vdW-DF2": 1.03, "RPBE": 0.02}, "agreement": "The slab's 3 methods with dispersion agree on the sign, and span 0.26 eV, or 21% of r²SCAN+rVV10's value.", "zero_point_term_to_add_eV": {"r²SCAN+rVV10": -0.21}}], "notes": ["No rate is given, since the barrier or the vibrations that were calculated don't support one."], "states": {"about": "All of these are r²SCAN+rVV10's, unless a key names another method. An atom's number is its place in the cell, and a bonded neighbour is any atom within about 1.3 times the sum of the covalent radii, which at a saddle can be a mere contact. Energies count from the surface before the step, with any arriving gas far away. An imaginary wavenumber is from DFT's curvature along a direction that the optimiser's model gave, so its size is roughly a lower limit. Stiff vibrations are the harmonic ones above 1300 cm⁻¹, of the atoms around the reacting bonds alone. A slab's gap and edges are those of the whole thin slab at its k-points, surface states and underside included, so they aren't the material's own. Where a molecule has no bound empty level, its LUMO is a state of its box. The dipole is the whole cell's, and is positive where its positive end is on top. Bader's charges are from VASP's smooth valence density, in basins that critic2 found, and in tests lay up to 0.23 e from those of our DFT code (about 6% of Si's, and 10% of H's). ", "in_order": [{"state": "the surface before the step", "is": "a minimum", "lengths_Å": {"O101–Ga87": 1.83}, "stiff_vibrations_per_cm": [3346, 3348, 3712, 3718], "bonded_neighbours_Å": {"Ga85": "O97 1.83, N79 1.94, N81 1.95, N91 1.95", "Ga87": "O101 1.83, N81 1.94, N83 1.95, N93 1.95", "O101": "H102 0.97, Ga87 1.83"}, "bader_charges_e": {"Ga85": 1.7, "Ga87": 1.7, "O101": -1.3}, "gap_eV": {"r²SCAN+rVV10": 2.88, "HSE06-D3(BJ)": 3.84}, "band_edges_from_the_vacuum_eV": {"r²SCAN+rVV10": {"highest_filled": -6.52, "lowest_empty": -3.64}, "HSE06-D3(BJ)": {"highest_filled": -7.13, "lowest_empty": -3.3}}, "dipole_e_Å": -0.02}, {"state": "the first arriving gas", "is": "a molecule of HF", "lengths_Å": {"F133–H134": 0.92}, "stiff_vibrations_per_cm": [4055], "bonded_neighbours_Å": {"F133": "H134 0.92", "H134": "F133 0.92"}, "bader_charges_e": {"F133": -0.77, "H134": 0.77}, "homo_lumo_gap_eV": {"r²SCAN+rVV10": 9.72, "HSE06-D3(BJ)": 10.73}}, {"state": "the second arriving gas", "is": "a molecule of NH₃", "lengths_Å": {"N135–H136": 1.01}, "stiff_vibrations_per_cm": [1663, 1665, 3449, 3570, 3574], "bonded_neighbours_Å": {"N135": "H137 1.01, H136 1.01, H138 1.01", "H136": "N135 1.01"}, "bader_charges_e": {"N135": -1.23, "H136": 0.41}, "homo_lumo_gap_eV": {"r²SCAN+rVV10": 6.21, "HSE06-D3(BJ)": 6.75}}, {"state": "the adsorbed complex", "is": "a minimum off the path, the lowest that was found with the gas whole, which may lie at another site", "energy_eV": -1.46, "lengths_Å": {"N135–H134": 4.96, "F133–H134": 1.03, "N135–H136": 1.02, "H134–O107": 1.38, "N135–H98": 1.88}, "bonded_neighbours_Å": {"H98": "O97 0.98", "O107": "H108 0.99, Ga90 1.86", "F133": "H134 1.03", "H134": "F133 1.03", "N135": "H136 1.02, H137 1.02, H138 1.02", "H136": "N135 1.02"}, "bader_charges_e": {"H98": 0.65, "O107": -1.32, "F133": -0.82, "H134": 0.73, "N135": -1.33, "H136": 0.44, "sum over the atoms from the gas": -0.04}, "gap_eV": {"r²SCAN+rVV10": 2.89, "HSE06-D3(BJ)": 3.85}, "dipole_e_Å": -0.06}, {"state": "the path's start", "is": "a minimum", "energy_eV": -1.55, "lengths_Å": {"Ga85–F133": 3.39, "N135–H134": 1.12, "O101–H136": 1.84, "F133–H134": 1.35, "N135–H136": 1.04, "O101–Ga87": 1.84}, "bonded_neighbours_Å": {"Ga85": "O97 1.83, N79 1.94, N91 1.94, N81 1.95", "Ga87": "O101 1.84, N83 1.94, N81 1.95, N93 1.95", "O101": "H102 0.98, Ga87 1.84", "F133": "none", "H134": "N135 1.12", "N135": "H138 1.01, H137 1.04, H136 1.04, H134 1.12", "H136": "N135 1.04"}, "bader_charges_e": {"Ga85": 1.7, "Ga87": 1.7, "O101": -1.31, "F133": -0.81, "H134": 0.61, "N135": -1.38, "H136": 0.55, "sum over the atoms from the gas": 0.0}, "gap_eV": {"r²SCAN+rVV10": 2.88, "HSE06-D3(BJ)": 3.84}, "dipole_e_Å": 0.17}, {"state": "the saddle", "is": "a saddle", "energy_eV": -1.3, "lengths_Å": {"Ga85–F133": 2.32, "N135–H134": 1.14, "O101–H136": 2.11, "F133–H134": 1.3, "N135–H136": 1.03, "O101–Ga87": 1.84}, "angles_deg": {"H134–F133–Ga85": 169, "F133–H134–N135": 169, "H136–N135–H134": 100, "N135–H136–O101": 130, "Ga87–O101–H136": 105}, "bonded_neighbours_Å": {"Ga85": "O97 1.86, N91 1.96, N81 1.97, N79 2.00, F133 2.32", "Ga87": "O101 1.84, N93 1.95, N81 1.95, N83 1.98", "O101": "H102 0.98, Ga87 1.84", "F133": "Ga85 2.32", "H134": "N135 1.14", "N135": "H138 1.01, H136 1.03, H137 1.03, H134 1.14", "H136": "N135 1.03"}, "bader_charges_e": {"Ga85": 1.75, "Ga87": 1.72, "O101": -1.31, "F133": -0.81, "H134": 0.62, "N135": -1.35, "H136": 0.52}, "gap_eV": {"r²SCAN+rVV10": 2.87, "HSE06-D3(BJ)": 3.82}, "dipole_e_Å": 0.57}, {"state": "the path's end", "is": "a minimum", "energy_eV": -1.5, "lengths_Å": {"Ga85–F133": 2.12, "N135–H134": 1.02, "O101–H136": 1.03, "F133–H134": 2.24, "N135–H136": 1.65, "O101–Ga87": 1.98}, "bonded_neighbours_Å": {"Ga85": "O97 1.87, N91 1.97, N81 1.98, N79 2.03, F133 2.12", "Ga87": "N93 1.94, N81 1.96, N83 2.03, O101 1.98, F133 2.06", "O101": "H102 1.01, H136 1.03, Ga87 1.98", "F133": "Ga87 2.06, Ga85 2.12", "H134": "N135 1.02", "N135": "H138 1.01, H134 1.02, H137 1.02", "H136": "O101 1.03"}, "bader_charges_e": {"Ga85": 1.78, "Ga87": 1.79, "O101": -1.34, "F133": -0.81, "H134": 0.46, "N135": -1.29, "H136": 0.66}, "gap_eV": {"r²SCAN+rVV10": 2.86, "HSE06-D3(BJ)": 3.81}, "dipole_e_Å": 0.54, "other_bonds_since_the_reactants": "Ga87–F133 formed"}, {"state": "the surface after the step", "is": "a minimum", "lengths_Å": {"Ga85–F133": 3.4}, "stiff_vibrations_per_cm": [3342, 3345, 3743], "bonded_neighbours_Å": {"Ga85": "O97 1.83, N79 1.94, N91 1.95, N81 1.95", "Ga87": "F133 1.80, N83 1.93, N81 1.93, N93 1.93", "F133": "Ga87 1.80"}, "bader_charges_e": {"Ga85": 1.7, "Ga87": 1.74, "F133": -0.76}, "gap_eV": {"r²SCAN+rVV10": 2.88, "HSE06-D3(BJ)": 3.84}, "band_edges_from_the_vacuum_eV": {"r²SCAN+rVV10": {"highest_filled": -6.8, "lowest_empty": -3.91}, "HSE06-D3(BJ)": {"highest_filled": -7.41, "lowest_empty": -3.57}}, "dipole_e_Å": -0.16, "other_bonds_since_the_reactants": "Ga87–F133 formed"}, {"state": "the first leaving gas", "is": "a molecule of H₂O", "lengths_Å": {"O101–H136": 0.96}, "stiff_vibrations_per_cm": [1630, 3778, 3883], "bonded_neighbours_Å": {"O101": "H102 0.96, H136 0.96", "H136": "O101 0.96"}, "bader_charges_e": {"O101": -1.23, "H136": 0.61}, "homo_lumo_gap_eV": {"r²SCAN+rVV10": 7.2, "HSE06-D3(BJ)": 7.96}}, {"state": "the second leaving gas", "is": "a molecule of NH₃", "lengths_Å": {"N135–H134": 1.01}, "stiff_vibrations_per_cm": [1661, 1665, 3448, 3569, 3572], "bonded_neighbours_Å": {"H134": "N135 1.01", "N135": "H137 1.01, H138 1.01, H134 1.01"}, "bader_charges_e": {"H134": 0.41, "N135": -1.22}, "homo_lumo_gap_eV": {"r²SCAN+rVV10": 6.21, "HSE06-D3(BJ)": 6.75}}]}, "structures": {"about": "Positions in Å of the reacting groups and the atoms that hold them, with the vacuum along +z. The minima and saddles are r²SCAN+rVV10's. The slab is periodic in its plane, so two bonded atoms may be printed a cell apart.", "the path's start": "N79 -3.39 6.25 16.39; N81 -0.60 7.78 16.48; N83 2.19 9.28 16.42; Ga85 -2.32 7.55 17.36; Ga87 0.51 9.11 17.38; N91 -3.23 9.27 17.26; N93 -0.44 10.80 17.24; O97 -2.32 6.94 19.08; O101 0.82 8.85 19.17; H102 1.73 9.14 19.37; F133 -3.20 9.55 19.95; H134 -2.02 10.08 20.35; N135 -1.02 10.56 20.57; H136 -0.27 9.98 20.13; H137 -1.07 11.51 20.15; H138 -0.86 10.63 21.56", "the saddle": "N79 -3.39 6.28 16.42; N81 -0.60 7.79 16.52; N83 2.18 9.30 16.43; Ga85 -2.30 7.57 17.49; Ga87 0.51 9.10 17.46; N91 -3.27 9.26 17.27; N93 -0.42 10.80 17.26; O97 -2.32 6.48 18.99; O101 1.14 8.79 19.16; H102 2.08 9.05 19.24; F133 -1.57 8.93 19.22; H134 -1.10 9.85 20.01; N135 -0.52 10.67 20.55; H136 0.44 10.42 20.30; H137 -0.81 11.59 20.17; H138 -0.64 10.65 21.56", "the path's end": "N79 -3.39 6.29 16.43; N81 -0.58 7.76 16.47; N83 2.14 9.29 16.47; Ga85 -2.25 7.58 17.51; Ga87 0.41 9.10 17.51; N91 -3.25 9.26 17.30; N93 -0.43 10.84 17.28; O97 -2.40 6.47 19.02; O101 1.35 9.03 19.25; H102 2.29 9.39 19.32; F133 -1.08 8.71 18.87; H134 -1.04 9.91 20.75; N135 -0.24 10.53 20.80; H136 0.78 9.59 19.90; H137 -0.55 11.41 20.39; H138 -0.02 10.71 21.77"}, "notes_on_the_results": {"doubts": ["At the path's start F133–H134 parted already. No saddle was located for that, and one may lie higher."]}, "run_times": ["search for the step's paths with the learned potential PET-MAD and D3(BJ) (138 atoms): 4,186 s on 16 vCPUs (Intel Xeon).", "starts for a second search with the learned potential PET-MAD and D3(BJ) (138 atoms): 358 s on 8 vCPUs (AMD EPYC).", "searches for saddles and their ends with a learned potential, and not DFT (138 atoms): 118 s on one shared H100.", "single points on a second search's paths with the learned potential PET-MAD and D3(BJ) (138 atoms): 248 s on 4 vCPUs (AMD EPYC).", "r²SCAN+rVV10 relaxation in VASP, with the learned potential PET-MAD choosing the steps, 12 runs (131 to 138 atoms): 408 to 2,032 s each on 32 vCPUs (AMD EPYC, Intel Xeon).", "r²SCAN+rVV10 single point in VASP, after a rough start in RPBE, 15 runs (131 to 138 atoms): 327 to 1,213 s each on 32 vCPUs (AMD EPYC, Intel Xeon).", "r²SCAN+rVV10 relaxation of a molecule in VASP, with the learned potential PET-MAD choosing the steps, 5 runs (2 to 4 atoms): 81 to 162 s each on 8 vCPUs (AMD EPYC, Intel Xeon).", "r²SCAN+rVV10 single point of a molecule in VASP, after a rough start in RPBE, 5 runs (2 to 4 atoms): 94 to 102 s each on 8 vCPUs (AMD EPYC).", "r²SCAN+rVV10 search for saddles and their ends in VASP, with the learned potential PET-MAD choosing the steps (138 atoms): 14,178 s on 32 vCPUs (AMD EPYC).", "search for the lowest product with the learned potential PET-MAD and D3(BJ), 2 runs (134 to 138 atoms): 276 to 280 s each on 16 vCPUs (AMD EPYC).", "first guesses at the step's saddles with the learned potential PET-MAD and D3(BJ) (134 atoms): 375 s on 16 vCPUs (AMD EPYC).", "relaxations with a learned potential, and not DFT (131 atoms): 18 s on one shared H100.", "relaxations with the learned potential PET-MAD and D3(BJ) (131 atoms): 61 s on 8 vCPUs (AMD EPYC).", "rev-vdW-DF2 single point in VASP, after a rough start in RPBE, 7 runs (131 to 138 atoms): 305 to 478 s each on 16 vCPUs (AMD EPYC, Intel Xeon).", "RPBE single point in VASP, after a rough start in RPBE, 7 runs (131 to 138 atoms): 205 to 451 s each on 16 vCPUs (AMD EPYC, Intel Xeon).", "HSE06-D3(BJ) single point in VASP, after a rough start in RPBE, 7 runs (131 to 138 atoms): 715 to 1,177 s each on 32 vCPUs (AMD EPYC, Intel Xeon).", "rev-vdW-DF2 single point of a molecule in VASP, after a rough start in RPBE, 4 runs (2 to 4 atoms): 28 to 36 s each on 8 vCPUs (AMD EPYC).", "RPBE single point of a molecule in VASP, after a rough start in RPBE, 4 runs (2 to 4 atoms): 17 to 21 s each on 8 vCPUs (AMD EPYC).", "HSE06-D3(BJ) single point of a molecule in VASP, after a rough start in RPBE, 4 runs (2 to 4 atoms): 27 to 30 s each on 8 vCPUs (AMD EPYC).", "r²SCAN+rVV10 force constants by finite differences in VASP, 6 runs (131 to 138 atoms): 9,405 to 22,347 s each on 32 vCPUs (AMD EPYC, Intel Xeon).", "r²SCAN+rVV10 force constants by finite differences in VASP, 4 runs (2 to 4 atoms): 263 to 605 s each on 8 vCPUs (AMD EPYC)."]}